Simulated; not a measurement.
{"formula": "MgSc5S6", "space_group": "C2/m", "property": "relaxed structure and formation energy", "method": {"name": "r²SCAN", "program": "dft", "known_error": "On compounds other than oxides and halides in our tests, it missed measured formation enthalpies by 0.06 eV per atom and volumes by 1.6% on average. Its competing phases and elements may have used any of our builds. Put on one zero, their energies agreed within 0.13 meV per atom in nine of ten, but about one magnetic run in fifty ended in another state."}, "notes": ["A learned potential took the relaxation's first steps, and DFT finished it. No distortion of lower symmetry was looked for, except any that an order of spins or orbitals brings, so the crystal may be unstable against one.", "The hull is built from a list of measured and predicted phases of these elements, in the same method. Most of those were relaxed by a learned potential and then loosely by DFT, which in a few left the potential's cell as it was.", "In our tests the cohesive energies of 22 transition metals missed by 0.4 eV per atom on average, and a compound carries its elements' errors in proportion.", "The states at the Fermi level are averaged over about 0.1 eV.", "A label such as Sc1 counts that element's sites, in the structure's order.", "The formation energy is relative to hcp Mg, hcp Sc (ferromagnetic in r²SCAN, unlike the real metal; the moments lower that metal by about 40 meV per Sc atom) and orthorhombic S₈.", "Our list of phases has no other structure of this formula, so none was compared."], "values": {"formation_energy_eV_per_atom": -2.005, "energy_above_hull_meV_per_atom": 44, "cohesive_energy_eV_per_atom": 5.3, "band_gap_eV": 0.0, "states_at_fermi_level_per_eV_per_atom": 0.38, "unenhanced_sommerfeld_coefficient_mJ_per_K2_per_mol_of_atoms": 0.89, "density_g_per_cm3": 3.46, "volume_Å3_per_atom": 17.66, "magnetic_order": "none", "dimensions_of_bonding": 3, "is_polar": false, "nearest_neighbours_Å": {"Mg–S": 2.55, "Sc–S": 2.59}, "neighbours": {"Mg": "6 S (2 at 2.55 and 4 at 2.57 Å) [MgS₆ octahedron]", "Sc1": "6 S (4 at 2.60 and 2 at 2.66 Å) [ScS₆ octahedron]", "Sc2": "6 S (2 at 2.60 and 4 at 2.61 Å) [ScS₆ octahedron]", "Sc3": "6 S (2 at 2.59, 2 at 2.60 and 2 at 2.65 Å) [ScS₆ octahedron]", "S1": "1 Mg at 2.55 Å and 5 Sc (4 at 2.60 and 1 at 2.66 Å)", "S2": "1 Mg at 2.57 Å and 5 Sc at 2.59 to 2.65 Å"}, "shortest_distances_of_other_pairs_Å": {"Sc–Sc": 3.66, "Mg–Sc": 3.68}, "lowest_mixture_of_other_formulas": [{"formula": "ScS", "space_group": "P6_3/mmc", "share_of_atoms": 0.833, "formation_energy_eV_per_atom": -2.123, "structure_is_by_analogy": true}, {"formula": "MgS", "space_group": "Fm-3m", "share_of_atoms": 0.167, "formation_energy_eV_per_atom": -1.677, "structure_is_from": "the Materials Project"}], "energy_above_that_mixture_meV_per_atom": 44}, "structure": {"cell": {"a": 6.37, "b": 11.069, "c": 6.378, "beta": 109.51}, "sites": [["Mg", "2a", 0, 0, 0], ["Sc", "2d", 0, 0.5, 0.5], ["Sc", "4g", 0, 0.3334, 0], ["Sc", "4h", 0, 0.1654, 0.5], ["S", "4i", 0.2451, 0, 0.7557], ["S", "8j", 0.2464, 0.1639, 0.2483]], "relaxed_in": "r²SCAN", "before_relaxation": {"source": "a calculated one from the Alexandria database", "space_group": "C2/m", "cell": {"a": 6.383, "b": 11.094, "c": 6.393, "beta": 109.42}, "sites": [["Mg", "2a", 0, 0, 0], ["Sc", "2d", 0, 0.5, 0.5], ["Sc", "4g", 0, 0.3327, 0], ["Sc", "4h", 0, 0.1668, 0.5], ["S", "4i", 0.2446, 0, 0.7555], ["S", "8j", 0.2462, 0.1636, 0.2481]]}}, "notes_on_the_results": {"notes": ["Through its 6 S, Mg shares edges with 12 Sc, and corners with 6 Sc. Through their 6 S, Sc1 and Sc3 each share edges with 2 Mg and 10 Sc, and corners with 2 Mg and 4 Sc (Sc–S–Sc 178 to 179°). Through its 6 S, Sc2 shares edges with 3 Mg and 9 Sc, and corners with 6 Sc (Sc–S–Sc 178 to 179°).", "No lower state came from starting with parallel spins."]}, "run_times": {"relaxation_and_ground_state": ["The learned potential PET-MAD, first guess at the structure, which DFT may not use (12 atoms): 18 s on 4 vCPUs (AMD EPYC).", "r²SCAN single point, 2 runs (12 atoms): 13 s (180 k-points, light settings) and 18 s (36 k-points, spin-polarised) on 4 vCPUs (AMD EPYC).", "r²SCAN single point, 3 runs (12 atoms): from 8 s (180 k-points, spin-polarised, light settings) to 14 s (8×8×8 k-mesh) on 16 vCPUs (AMD EPYC), summing to 31 s.", "r²SCAN relaxation (12 atoms, 192 k-points, 5 steps): 12 s on 16 vCPUs (AMD EPYC).", "r²SCAN single point with band energies (12 atoms, 6×6×6 k-mesh, bands at 306 k-points): 12 s on 16 vCPUs (AMD EPYC).", "Together these used 18 vCPU-minutes."]}}